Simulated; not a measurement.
{"material": "amorphous SiO₂/largely crystalline HfO₂ with an oxide layer of 75% Ho and 25% Ce", "family": "dipole layers between amorphous silica and largely crystalline hafnia", "design": {"dopant": "Ho", "codopant": "Ce", "share": 25}, "added_cations_1e14_per_cm2": {"Ce": 1.81, "Ho": 5.44}, "method": "Learned potentials made this structure. NEP89 quenched the two films, and PET-MAD relaxed them, and then, with every mass set to 25 u, melted the middle of the stack at 5000 K, held it at 3200 K for 4.5 ps, cooled it to 1400 K in 9 ps and then to 100 K, and relaxed it. r²SCAN in our DFT code at 500 eV (PAW, Γ point, dipole correction) then relaxed it for up to 12 steps, towards 0.12 eV/Å. Atoms tagged 0 stayed where the potentials put them, and those tagged 2 moved as one body. The undoped stacks' and crystalline oxides' values were calculated beforehand in our DFT code, with the same PAW files. A threshold shift is the vacuum step of a blank, which is the same stack with a layer of HfO₂, less this stack's. The learned potential is poor for open 4f shells, so it melted Y in place of Ho, and only the DFT relaxation tells the two apart. There Ho is trivalent, with its 4f electrons held in the core, so their levels are left out of the gap.", "check_against_measurements": {"summary": "This method missed its check against measured shifts twice. At first, against the stack with no layer, only three of La, Al, Y, Mg and Sc had the right sign, where four were asked. The blank was brought in after that, and Ti, Ta, Sr and three lanthanides were tried, the last with Y standing in for them in the melt. Differences between layers were then 0.32 V off (root mean square), where 0.25 was allowed and predicting no change gives 0.44. Against the blank, ten of the 11 shifts were too negative, and two of the three measured as positive weren't reproduced. The most negative shift was about twice the largest reported for it, and for the four new elements with negative measured shifts, differences were no better than predicting none. So the check supports a large change's direction, and not its size. Most measured doses are unknown, and two values are inferred from abstracts. The other elements, and the gap, thickness and energy, are unchecked.", "properties": {"threshold shift": {"bar": "missed, with differences between layers 0.32 V off, where 0.25 was allowed and predicting no change gives 0.44, and two of three measured positive shifts not reproduced", "least_change_taken_as_resolved": "0.75 V"}}}, "limits": "There is no silicon channel, gate metal or fixed charge, and the layer was put at the interface by hand. The potentials have no explicit long-range electrostatics. PET-MAD's energies favour large dipoles more than r²SCAN's do, so it probably exaggerates differences between layers. The slab's free faces can set its gap. The melt's height is fixed by an assumed volume for each oxide, which the added thickness mostly repeats.", "caution": "Some of these results are doubtful; see the notes after them.", "zero_of_the_shifts": "The blank only adds HfO₂ to HfO₂, which should shift nothing, yet its vacuum step lies 0.26 ± 0.05 V from that of the stack with no layer, for an unknown cause. So the zero of these shifts is unsure by about that much, and those from the blank were mostly more negative than the measured ones.", "cells": 126, "threshold_shift_V": {"mean": -0.411, "standard_error": 0.067}, "added_thickness_angstrom": {"mean": 2.607, "standard_error": 0.023}, "slab_gap_r2SCAN_plus_HSE06_opening_eV": {"mean": 2.946, "standard_error": 0.037}, "energy_per_cation_from_crystalline_oxide_eV": {"mean": 0.07, "standard_error": 0.029}, "single_cells_shifts_V": [-0.72, -0.6, -0.14, -0.39, -0.78, -1.47, 0.5, -2.04, -0.58, -0.74, -0.51, -0.0, 0.49, -1.01, 0.09, -0.32, -2.0, -0.26, 0.49, -0.68, -1.34, -0.18, 0.14, 0.06, -0.29, 0.08, -0.08, -0.43, -0.8, 0.42, 0.04, -0.55, 0.48, -1.19, 0.59, -2.36, -0.02, -0.12, -0.91, 0.77, -0.04, -0.33, -1.26, -0.75, 0.25, 0.94, -0.27, -0.62, -0.07, -0.7, 0.37, -2.65, -0.33, -0.66, 0.54, -0.98, -0.83, -0.39, -2.46, 0.31, -1.04, 0.46, 0.27, -2.39, -1.36, 0.27, -0.91, -1.34, 0.15, -0.5, 0.84, -0.61, -0.85, -0.92, -0.95, 0.25, -0.42, -0.71, -1.08, 0.48, -0.56, -1.61, -1.05, -0.61, -1.31, -0.2, -0.86, 0.22, -0.02, -1.71, -1.12, 0.23, -0.26, 0.08, 0.51, -0.07, -0.42, -1.41, -0.71, -0.54, 0.52, 0.21, -0.06, 0.42, 0.01, -0.73, -0.43, -0.92, -1.19, -0.77, -0.44, -0.02, 0.69, 0.27, -1.28, 0.41, -0.57, -0.62, 1.4, -0.63, 1.36, -0.15, -0.57, -0.2, 0.49, -0.9], "report": "Means over 126 cells, each ± its standard error. Learned potentials melted, quenched and relaxed them, and r²SCAN relaxed their middles further.\nLeft out: 2 because the gap was under 0.2 eV.\nThreshold shift from the blank: −0.41 ± 0.07 V. Single cells scatter by 0.76 V, with quartiles of −0.85, −0.42 and +0.12 V.\nThat is a dipole of −0.15 ± 0.02 D for each added cation, counted positive where the hafnia's side is positive.\nFrom the stack with no layer, the shift would be −0.13 ± 0.07 V. The check against measurements didn't settle which zero is better.\nFormal ionic charges on the same atoms, with no electronic screening, would give −1.23 ± 0.33 V from the blank.\nIn 4 of the cells, HSE06 at fixed atoms moves the shift by −0.01 ± 0.02 V. That isn't included.\nNo measured shift was compared for Ce.\nNo measured shift was compared for Ho.\nCe: effective coordination number 4.8, with Ce–O bonds of 2.22 Å. Of its oxygens, 37% also bind Si and 55% Hf. Its depths have a standard deviation of 2.0 Å.\nHo: effective coordination number 5.3, with Ho–O bonds of 2.24 Å. Of its oxygens, 46% also bind Si and 57% Hf. Its depths have a standard deviation of 2.0 Å.\nAgainst the stack with no layer, Si–O–Si bridges change by −3.0 ± 0.2 a cell, and oxygens on just one Si by +6.1 ± 0.4. Against the blank, whose HfO₂ itself opens about two bridges, they change by −1.0 ± 0.2 and +2.0 ± 0.4.\nThickness added to the stack with no layer: +2.61 ± 0.02 Å. The melt was held 2.76 Å taller, by an assumed 38.0 Å³ for each added cation with its oxygen, so this thickness mostly repeats an input.\nGap of the whole slab: 2.95 ± 0.04 eV, against 5.09 in the blank. It is r²SCAN's mean of 1.42 eV, plus the 1.52 eV that HSE06 adds in 4 of the cells.\nIn r²SCAN the highest filled state lies 94% on O, with 30% in the two unmelted outer layers. In r²SCAN the lowest empty state lies 96% on Ce, with 0% in the two unmelted outer layers. A state's shares are as our DFT code divides it among the atoms, and another division would give other shares.\nEnergy to take in a cation from CeO₂ (space group 225, relaxed in r²SCAN in VASP) and Ho₂O₃ (space group 206, relaxed in r²SCAN in VASP): +0.07 ± 0.03 eV. It includes what the fast quench leaves in the glass.\nThe learned potential is poor for open 4f shells, so it melted Y in place of Ho, and only the DFT relaxation tells the two apart. There Ho is trivalent, with its 4f electrons held in the core, so their levels are left out of the gap.\nr²SCAN's root mean square force on the melted atoms was 0.24 eV/Å before it relaxed them. The largest force left in a cell has a median of 0.10 eV/Å, and is at most 1.43.", "notes_on_the_results": {"known_limit": "Where our DFT code holds a lanthanide's 4f shell in the core, it uses pslibrary's PAW files with an added f projector. That projector was set by agreement with VASP, so a repeat in VASP isn't wholly independent. "}, "run_times": ["melt and quench of 2 cells with the learned potential PET-MAD, 64 runs (165 atoms): 2,097 to 5,542 s each on 4 vCPUs (AMD EPYC, Intel Xeon).", "r²SCAN relaxation in our DFT code, 128 runs (165 atoms): 341 to 6,477 s each on 16 vCPUs (AMD EPYC, Intel Xeon).", "HSE06 single point in our DFT code, 4 runs (165 atoms): 601 to 777 s each on 16 vCPUs (AMD EPYC)."]}